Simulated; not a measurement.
{"material": "amorphous SiO₂/largely crystalline HfO₂ with an oxide layer of 50% In and 50% Zr", "family": "dipole layers between amorphous silica and largely crystalline hafnia", "design": {"dopant": "Zr", "codopant": "In", "share": 50}, "added_cations_1e14_per_cm2": {"In": 3.63, "Zr": 3.63}, "method": "Learned potentials made this structure. NEP89 quenched the two films, and PET-MAD relaxed them, and then, with every mass set to 25 u, melted the middle of the stack at 5000 K, held it at 3200 K for 4.5 ps, cooled it to 1400 K in 9 ps and then to 100 K, and relaxed it. r²SCAN at 500 eV (PAW, Γ point, dipole correction) then relaxed it for up to 12 steps, towards 0.12 eV/Å. Atoms tagged 0 stayed where the potentials put them, and those tagged 2 moved as one body. The undoped stacks' and crystalline oxides' values were calculated beforehand in the DFT code, with the same PAW files. A threshold shift is the vacuum step of a blank, which is the same stack with a layer of HfO₂, less this stack's.", "check_against_measurements": "This method missed its check: for six elements, differences between mean shifts were 0.32 V off, where 0.25 was allowed and predicting no change gives 0.44. That supports a large change's direction, and not its size. The other quantities are unchecked. No measured shift was compared for In. No measured shift was compared for Zr.", "limits": "There is no silicon channel, gate metal or fixed charge, and the layer was put at the interface by hand. The potentials have no explicit long-range electrostatics. PET-MAD's energies favour large dipoles more than r²SCAN's do, so it probably exaggerates differences between layers. The slab's free faces can set its gap. The melt's height is fixed by an assumed volume for each oxide, which the added thickness mostly repeats.", "note": "This is one small glass. Its step scatters from glass to glass by 0.6 to 1.2 V, depending on the layer, so only the mean of many is a prediction. A state's shares are as the DFT code divides it among the atoms, and another division would give other shares.", "zero_of_the_shifts": "The blank only adds HfO₂ to HfO₂, which should shift nothing, yet its vacuum step lies 0.26 ± 0.05 V from that of the stack with no layer, for an unknown cause. So the zero of these shifts is unsure by about that much, and those from the blank were mostly more negative than the measured ones. This layer's mean shift is negative from the blank and positive from the stack with no layer, so the calculation doesn't show which way it moves a threshold.", "threshold_shift_of_all_cells_V": {"mean": -0.121, "standard_error": 0.066, "cells": 128, "mean_from_the_stack_with_no_layer": 0.144}, "r2SCAN": {"vacuum_step_hafnia_less_silica_eV": -1.348, "slab_gap_eV": 3.034, "highest_filled_state_shares": {"O": 0.95, "Si": 0.0, "Hf": 0.04, "Zr": 0.0, "In": 0.0}, "lowest_empty_state_shares": {"O": 0.52, "Si": 0.02, "Hf": 0.06, "Zr": 0.03, "In": 0.38}, "threshold_shift_V": -0.017, "largest_force_left_eV_per_angstrom": 0.294, "dopants": {"In": {"effective_coordination_number": 4.48, "oxygen_bond_angstrom": 2.139, "share_of_its_oxygens_on_Si": 0.32, "share_of_its_oxygens_on_Hf": 0.63}, "Zr": {"effective_coordination_number": 4.89, "oxygen_bond_angstrom": 2.044, "share_of_its_oxygens_on_Si": 0.33, "share_of_its_oxygens_on_Hf": 0.56}}, "Si_O_Si_bridges": 43, "oxygens_on_one_Si": 10, "O_O_bonds": 0}, "structure_from_the_learned_potentials": {"cell_angstrom": [10.5, 10.5, 29.0], "elements": "O O O O O Si Si O Si Si Si Si O O O O O O Si O O O Si O Si Si O Si Si O O O O O O Si O O O O Si O O O O Si Si Si O O O Si Si Si O O O O O O O Si O O O Si O O Si Si O O Hf O O O Hf Hf O O O O Hf O O Hf O O Hf O Hf O O O Hf O O O O O Hf Hf O O O O O O O Hf O O O O O O O Hf Hf Hf Hf O O O O O Hf O O Hf Hf O O Hf Hf O O Hf Hf O Hf Hf O O O Zr O In O In O O O O O O In O In Zr O O Zr O Zr O", "tags": "0001110111010010110000111011001110100011000101001010110000100111100011111221121121211121112222111222211222222112111211222111222222121121121112211111111111111111111111", "positions_angstrom": [[0.65, 7.372, 8.568], [7.923, 1.244, 8.796], [8.606, 9.774, 5.783], [1.933, 5.097, 13.162], [2.776, 10.299, 10.856], [7.697, 6.863, 9.945], [7.054, 9.508, 6.226], [6.58, 7.929, 10.414], [7.851, 2.857, 9.153], [6.395, 8.523, 11.88], [3.577, 5.791, 7.158], [3.397, 8.885, 11.296], [9.646, 9.429, 8.091], [1.666, 3.479, 5.231], [9.107, 7.608, 10.094], [0.365, 2.667, 7.329], [1.299, 1.266, 18.312], [3.426, 7.734, 10.127], [6.63, 6.561, 6.961], [2.725, 1.775, 6.853], [2.504, 6.864, 6.559], [7.392, 6.573, 8.406], [3.548, 5.122, 12.923], [0.489, 1.335, 11.134], [5.479, 2.015, 10.742], [6.426, 0.661, 8.534], [5.54, 0.616, 9.878], [8.648, 4.39, 11.528], [10.016, 9.482, 6.523], [9.395, 3.806, 5.459], [8.873, 3.334, 10.309], [7.696, 5.555, 10.899], [4.893, 9.178, 11.928], [0.58, 0.2, 6.34], [4.18, 0.963, 13.632], [1.262, 1.297, 7.342], [8.175, 3.65, 7.772], [7.003, 2.709, 5.532], [6.316, 3.076, 9.797], [3.809, 5.434, 11.319], [0.353, 3.848, 6.183], [1.536, 0.612, 8.771], [5.041, 6.431, 7.25], [4.182, 3.689, 13.343], [3.737, 4.37, 6.412], [0.813, 5.924, 12.313], [5.783, 1.675, 5.841], [3.136, 2.977, 5.847], [8.126, 3.609, 12.852], [4.432, 2.27, 5.114], [6.57, 7.328, 12.946], [7.929, 3.869, 6.185], [2.898, 6.169, 10.135], [1.281, 0.225, 10.319], [6.676, 9.743, 7.799], [6.801, 7.912, 6.056], [5.627, 1.62, 7.476], [6.175, 0.134, 5.4], [9.829, 2.092, 14.919], [0.434, 5.36, 6.799], [0.163, 8.031, 6.106], [10.196, 8.456, 9.278], [0.475, 9.309, 10.371], [4.927, 3.4, 18.206], [1.761, 8.967, 18.048], [0.928, 6.899, 7.012], [2.892, 5.455, 8.59], [7.207, 5.324, 6.074], [3.513, 2.275, 12.851], [1.316, 8.552, 13.603], [1.419, 6.182, 10.823], [10.014, 5.039, 12.06], [10.378, 1.801, 16.977], [1.519, 0.109, 21.873], [10.263, 8.214, 23.883], [6.736, 6.547, 20.278], [3.307, 7.759, 18.642], [3.266, 1.526, 22.356], [6.81, 1.356, 20.197], [10.258, 1.09, 20.352], [6.767, 0.156, 23.828], [7.328, 9.698, 12.462], [10.264, 6.774, 22.359], [3.316, 9.225, 20.038], [8.24, 6.358, 18.276], [8.643, 5.227, 19.848], [5.014, 7.889, 22.069], [3.21, 6.499, 20.232], [1.477, 10.374, 19.742], [5.867, 0.83, 17.951], [5.015, 9.362, 23.458], [8.526, 5.36, 21.873], [3.265, 0.156, 23.829], [8.512, 7.886, 22.071], [3.041, 2.42, 18.09], [2.967, 4.003, 19.605], [8.709, 1.513, 18.127], [6.761, 8.215, 23.886], [5.015, 2.64, 22.066], [6.767, 5.405, 23.828], [5.016, 4.112, 23.456], [1.363, 5.244, 19.735], [0.453, 7.184, 13.29], [10.268, 5.405, 23.833], [3.266, 5.407, 23.831], [3.266, 8.216, 23.884], [8.526, 0.109, 21.873], [1.518, 5.359, 21.874], [10.268, 0.154, 23.831], [6.68, 7.711, 18.619], [10.268, 6.49, 20.297], [8.516, 2.637, 22.071], [2.02, 2.267, 13.35], [10.402, 10.436, 16.417], [2.079, 8.673, 15.071], [1.515, 7.887, 22.072], [10.044, 7.021, 16.407], [10.325, 8.775, 17.398], [3.264, 6.776, 22.358], [6.763, 6.776, 22.359], [1.516, 9.362, 23.458], [6.867, 7.454, 16.371], [10.219, 4.201, 19.143], [1.866, 6.208, 17.977], [5.02, 0.113, 21.873], [10.267, 2.965, 23.88], [8.516, 9.36, 23.458], [6.764, 2.966, 23.882], [1.518, 2.637, 22.069], [1.518, 4.111, 23.458], [8.558, 0.082, 19.712], [3.268, 2.965, 23.883], [4.991, 8.908, 18.112], [4.889, 4.941, 19.689], [6.765, 1.527, 22.357], [6.824, 9.268, 19.95], [3.95, 2.276, 11.244], [8.519, 4.111, 23.458], [5.092, 10.398, 19.693], [3.472, 1.181, 16.643], [8.266, 5.865, 16.342], [10.267, 1.524, 22.356], [5.017, 5.362, 21.872], [7.115, 1.319, 15.076], [6.296, 1.811, 12.116], [8.158, 3.258, 14.78], [4.124, 6.174, 14.013], [3.362, 10.256, 15.266], [1.448, 3.362, 16.93], [0.273, 1.302, 13.159], [6.89, 4.074, 19.73], [2.56, 8.357, 12.56], [4.976, 6.382, 18.314], [9.631, 4.694, 15.351], [5.403, 9.393, 14.978], [8.168, 9.262, 17.778], [0.85, 5.274, 16.387], [3.395, 1.253, 19.867], [6.666, 10.059, 16.526], [6.836, 2.608, 18.331], [10.172, 9.298, 19.376], [6.983, 5.292, 14.859], [6.19, 0.452, 13.495], [0.382, 9.817, 13.425], [5.821, 6.914, 14.647], [7.745, 3.8, 16.872]]}, "structure_after_r2SCAN": {"cell_angstrom": [10.5, 10.5, 29.0], "elements": "O O O O O Si Si O Si Si Si Si O O O O O O Si O O O Si O Si Si O Si Si O O O O O O Si O O O O Si O O O O Si Si Si O O O Si Si Si O O O O O O O Si O O O Si O O Si Si O O Hf O O O Hf Hf O O O O Hf O O Hf O O Hf O Hf O O O Hf O O O O O Hf Hf O O O O O O O Hf O O O O O O O Hf Hf Hf Hf O O O O O Hf O O Hf Hf O O Hf Hf O O Hf Hf O Hf Hf O O O Zr O In O In O O O O O O In O In Zr O O Zr O Zr O", "tags": "0001110111010010110000111011001110100011000101001010110000100111100011111221121121211121112222111222211222222112111211222111222222121121121112211111111111111111111111", "positions_angstrom": [[0.65, 7.372, 8.568], [7.923, 1.244, 8.796], [8.606, 9.774, 5.783], [1.98, 5.27, 13.327], [2.798, 10.303, 10.832], [7.723, 6.862, 9.932], [7.054, 9.508, 6.226], [6.576, 7.9, 10.378], [7.863, 2.85, 9.132], [6.371, 8.475, 11.847], [3.577, 5.791, 7.158], [3.394, 8.873, 11.244], [9.646, 9.429, 8.091], [1.666, 3.479, 5.231], [9.111, 7.64, 10.097], [0.365, 2.667, 7.329], [1.783, 1.496, 18.045], [3.422, 7.718, 10.081], [6.63, 6.561, 6.961], [2.725, 1.775, 6.853], [2.504, 6.864, 6.559], [7.392, 6.573, 8.406], [3.622, 5.149, 12.981], [0.498, 1.326, 11.096], [5.48, 2.049, 10.706], [6.426, 0.661, 8.534], [5.533, 0.634, 9.87], [8.713, 4.344, 11.456], [10.016, 9.482, 6.523], [9.395, 3.806, 5.459], [8.935, 3.31, 10.234], [7.798, 5.554, 10.873], [4.874, 9.125, 11.89], [0.58, 0.2, 6.34], [4.099, 0.903, 13.495], [1.262, 1.297, 7.342], [8.175, 3.65, 7.772], [7.003, 2.709, 5.532], [6.339, 3.104, 9.776], [3.834, 5.475, 11.379], [0.353, 3.848, 6.183], [1.536, 0.612, 8.771], [5.041, 6.431, 7.25], [4.196, 3.685, 13.35], [3.737, 4.37, 6.412], [0.819, 5.874, 12.27], [5.783, 1.675, 5.841], [3.136, 2.977, 5.847], [8.114, 3.574, 12.729], [4.432, 2.27, 5.114], [6.553, 7.233, 12.858], [7.929, 3.869, 6.185], [2.936, 6.149, 10.132], [1.299, 0.217, 10.304], [6.676, 9.743, 7.799], [6.801, 7.912, 6.056], [5.627, 1.62, 7.476], [6.175, 0.134, 5.4], [9.971, 2.137, 14.795], [0.434, 5.36, 6.799], [0.163, 8.031, 6.106], [10.205, 8.465, 9.273], [0.522, 9.289, 10.36], [5.433, 3.409, 17.782], [2.517, 9.169, 17.369], [0.928, 6.899, 7.012], [2.892, 5.455, 8.59], [7.207, 5.324, 6.074], [3.519, 2.281, 12.789], [1.215, 8.522, 13.424], [1.466, 6.091, 10.81], [10.135, 4.856, 12.011], [10.818, 2.108, 16.797], [2.004, -0.038, 21.412], [10.748, 8.067, 23.422], [7.133, 6.405, 19.809], [3.799, 7.703, 18.196], [3.751, 1.379, 21.896], [7.286, 1.209, 19.778], [10.749, 0.936, 19.904], [7.252, 0.009, 23.367], [7.289, 9.661, 12.42], [10.749, 6.627, 21.899], [3.755, 9.127, 19.613], [8.737, 6.29, 17.883], [9.137, 5.045, 19.373], [5.5, 7.742, 21.609], [3.703, 6.417, 19.759], [2.021, 10.405, 19.27], [6.273, 0.759, 17.578], [5.5, 9.215, 22.997], [9.011, 5.214, 21.413], [3.75, 0.01, 23.368], [8.997, 7.74, 21.611], [3.539, 2.486, 17.657], [3.462, 3.974, 19.197], [9.156, 1.483, 17.829], [7.246, 8.068, 23.425], [5.5, 2.493, 21.605], [7.252, 5.258, 23.368], [5.501, 3.965, 22.996], [1.849, 5.18, 19.193], [0.318, 7.192, 13.073], [10.753, 5.258, 23.372], [3.751, 5.26, 23.37], [3.751, 8.07, 23.423], [9.012, -0.038, 21.413], [2.003, 5.212, 21.413], [10.753, 0.008, 23.37], [7.192, 7.645, 18.226], [10.739, 6.309, 19.83], [9.001, 2.491, 21.61], [2.009, 2.407, 13.211], [11.092, 10.761, 16.109], [1.956, 8.594, 14.917], [2.0, 7.74, 21.612], [10.488, 7.092, 15.945], [11.008, 8.916, 16.74], [3.749, 6.63, 21.898], [7.248, 6.629, 21.899], [2.001, 9.215, 22.998], [7.373, 7.587, 16.006], [10.701, 4.027, 18.614], [2.304, 6.279, 17.492], [5.505, -0.034, 21.412], [10.752, 2.818, 23.42], [9.001, 9.214, 22.998], [7.249, 2.819, 23.421], [2.003, 2.49, 21.608], [2.003, 3.964, 22.997], [9.103, -0.075, 19.221], [3.753, 2.818, 23.422], [5.502, 8.835, 17.742], [5.407, 4.915, 19.241], [7.25, 1.381, 21.897], [7.354, 9.158, 19.528], [3.956, 2.358, 11.181], [9.004, 3.964, 22.997], [5.564, 10.306, 19.289], [3.92, 1.182, 16.295], [8.773, 5.939, 15.945], [10.752, 1.377, 21.896], [5.502, 5.215, 21.411], [7.253, 1.277, 14.862], [6.279, 1.819, 12.081], [8.299, 3.199, 14.646], [4.204, 6.137, 14.128], [3.432, 10.055, 15.305], [1.966, 3.52, 16.504], [0.345, 1.296, 13.111], [7.364, 3.945, 19.4], [2.517, 8.327, 12.481], [5.455, 6.337, 17.792], [9.993, 4.71, 14.974], [5.472, 9.27, 14.841], [8.742, 9.296, 17.338], [1.404, 5.376, 15.656], [3.923, 1.178, 19.439], [7.049, 9.936, 16.196], [7.279, 2.483, 18.015], [10.862, 9.237, 18.757], [7.224, 5.274, 14.767], [6.114, 0.425, 13.416], [0.288, 9.792, 13.318], [6.005, 6.847, 14.633], [8.261, 3.761, 16.656]]}, "run_times": ["melt and quench of 2 cells with the learned potential PET-MAD, 64 runs (166 atoms): 2,356 to 4,833 s each on 4 vCPUs (AMD EPYC, Intel Xeon).", "r²SCAN relaxation, 128 runs (166 atoms): 92 to 1,070 s each on 16 vCPUs (AMD EPYC, Intel Xeon).", "HSE06 single point, 4 runs (166 atoms): 469 to 972 s each on 16 vCPUs (AMD EPYC, Intel Xeon)."]}